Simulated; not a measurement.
{"formula": "Mn3FeP2", "space_group": "Pmc2_1", "property": "relaxed structure and formation energy", "method": {"name": "r²SCAN", "program": "dft", "known_error": "On magnetic metals in our tests, it missed measured formation enthalpies by 0.08 eV per atom and volumes by 2% on average. Its competing phases and elements may have used any of our builds. Put on one zero, their energies agreed within 0.13 meV per atom in nine of ten, but about one magnetic run in fifty ended in another state."}, "notes": ["A learned potential took the relaxation's first steps, and DFT finished it. No distortion of lower symmetry was looked for, except any that an order of spins or orbitals brings, so the crystal may be unstable against one.", "The hull is built from a list of measured and predicted phases of these elements, in the same method. Most of those were relaxed by a learned potential and then loosely by DFT, which in a few left the potential's cell as it was.", "In our tests the cohesive energies of 22 transition metals missed by 0.4 eV per atom on average, and a compound carries its elements' errors in proportion.", "The states at the Fermi level are averaged over about 0.1 eV.", "A label such as Mn1 counts that element's sites, in the structure's order.", "Our list of phases has no other structure of this formula, so none was compared.", "r²SCAN puts the magnetic metals Cr, Fe and Co too low in energy beside many of their compounds, so one that has been made can seem unstable, most of all where that element is among its competing phases. In our tests, the formation energies of CoSb, Co₂P, Zr₂Co, HfCo₂, FeGe, FeSi and Cr₃Si lay about 0.1 to 0.2 eV per atom above measured ones, but those of Pt's alloys with Cr or Fe (CrPt₃, FePt, FePt₃ and Fe₃Pt) lay about as far below.", "r²SCAN can give a metal moments that are too large, or that the real one lacks, and can choose the wrong order.", "r²SCAN's large moments on Mn made several metals' volumes over 5% too large in our tests."], "structure": {"cell": {"a": 3.406, "b": 7.067, "c": 6.045}, "sites": [["Mn", "2a", 0, 0.0893, 0], ["Mn", "2a", 0, 0.3067, 0.4073], ["Mn", "2b", 0.5, 0.4189, 0.076], ["Fe", "2b", 0.5, 0.1868, 0.6858], ["P", "2a", 0, 0.3889, 0.7837], ["P", "2b", 0.5, 0.1177, 0.2953]], "relaxed_in": "r²SCAN", "before_relaxation": {"source": "a guess, made by putting other elements into another crystal's structure, and relaxing or resizing it with learned potentials", "space_group": "Pmc2_1", "cell": {"a": 3.631, "b": 6.684, "c": 5.906}, "sites": [["Mn", "2a", 0, 0.0757, 0], ["Mn", "2a", 0, 0.311, 0.3644], ["Mn", "2b", 0.5, 0.4272, 0.0397], ["Fe", "2b", 0.5, 0.188, 0.6718], ["P", "2a", 0, 0.373, 0.7381], ["P", "2b", 0.5, 0.1221, 0.3013]]}}, "values": {"formation_energy_eV_per_atom": -0.521, "energy_above_hull_meV_per_atom": 24, "cohesive_energy_eV_per_atom": 4.04, "band_gap_eV": 0.0, "states_at_fermi_level_per_eV_per_atom": 0.4, "unenhanced_sommerfeld_coefficient_mJ_per_K2_per_mol_of_atoms": 0.93, "density_g_per_cm3": 6.45, "volume_Å3_per_atom": 12.13, "magnetic_order": "antiferromagnetic", "kind_of_order_is_decided_in_this_method": true, "net_moment_μB_per_formula_unit": 0.0, "dimensions_of_bonding": 3, "is_polar": true, "nearest_neighbours_Å": {"Fe–P": 2.25, "Mn–P": 2.27}, "neighbours": {"Mn1": "5 P (2 at 2.48, 1 at 2.49 and 2 at 2.56 Å), 4 Fe (2 at 2.64 and 2 at 2.82 Å) and 4 Mn (1 at 2.85, 1 at 2.90 and 2 at 2.92 Å)", "Mn2": "4 P (2 at 2.27, 1 at 2.28 and 1 at 2.35 Å), 2 Fe at 2.54 Å and 6 Mn at 2.75 to 2.90 Å [MnP₄ tetrahedron, angles 95 to 117°]", "Mn3": "5 P (2 at 2.46 and 3 at 2.51 Å), 6 Mn (2 at 2.75, 2 at 2.78 and 2 at 2.92 Å) and 2 Fe at 2.86 and 2.87 Å", "Fe": "4 P (1 at 2.25, 2 at 2.30 and 1 at 2.41 Å) and 8 Mn at 2.54 to 2.87 Å [FeP₄ tetrahedron, angles 95 to 121°]", "P1": "7 Mn at 2.28 to 2.51 Å and 2 Fe at 2.30 Å", "P2": "2 Fe at 2.25 and 2.41 Å and 7 Mn at 2.27 to 2.56 Å"}, "shortest_distances_of_other_pairs_Å": {"Fe–Fe": 3.41}, "lowest_mixture_of_other_formulas": [{"formula": "Mn2P", "space_group": "Pnma", "share_of_atoms": 0.5, "formation_energy_eV_per_atom": -0.553, "structure_is_by_analogy": true}, {"formula": "MnFeP", "space_group": "P-62m", "share_of_atoms": 0.5, "formation_energy_eV_per_atom": -0.536, "structure_is_by_analogy": true}], "energy_above_that_mixture_meV_per_atom": 24}, "notes_on_the_results": {"notes": ["Through its 5 P, Mn1 shares edges with 8 Mn and 4 Fe, and corners with 14 Mn (Mn–P–Mn 107 to 141°) and 2 Fe. Through its 4 P, Mn2 shares edges with 6 Mn and 2 Fe, and corners with 12 Mn (Mn–P–Mn 97 to 141°) and 4 Fe. Through its 5 P, Mn3 shares edges with 10 Mn and 2 Fe, and corners with 10 Mn (Mn–P–Mn 136 to 141°) and 6 Fe. Through its 4 P, Fe shares edges with 8 Mn, and corners with 12 Mn and 4 Fe (Fe–P–Fe 96 to 119°).", "The formation energy is relative to antiferromagnetic δ-Mn (lower in r²SCAN than its usual form), ferromagnetic bcc Fe and black P (measured enthalpies usually start from red P or else from white P, which lies higher).", "The Mn₂P in the mixture lies 18 meV per atom below a measured form, which is in space group P-62m (COD 1539073)."]}, "run_times": {"relaxation_and_ground_state": ["The learned potential PET-OMat, first guess at the structure, which DFT may not use (12 atoms): 9 s on 4 vCPUs (AMD EPYC).", "r²SCAN single point, 2 runs (12 atoms, spin-polarised): 20 s (72 k-points) and 32 s (288 k-points, light settings) on 4 vCPUs (AMD EPYC).", "r²SCAN single point, 64 runs (spin-polarised): from 9 s (12 atoms, 320 k-points, light settings) to 74 s (24 atoms, 160 k-points, light settings) on 16 vCPUs (AMD EPYC), summing to 27 min.", "r²SCAN relaxation, 8 runs (spin-polarised): from 21 s (12 atoms, 270 k-points, 4 steps) to 60 s (12 atoms, 270 k-points, 9 steps) on 16 vCPUs (AMD EPYC), summing to 4.9 min.", "r²SCAN single point with band energies (24 atoms, 330 k-points, bands at 156 k-points, spin-polarised): 94 s on 16 vCPUs (AMD EPYC).", "Together these used 9.1 vCPU-hours."]}}